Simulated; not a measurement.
{"material": "amorphous Si₆₄N₃₆ at 2.630 g/cm³", "family": "covalent amorphous films", "design": {"base": "Si", "second": "N", "second_percent": 36, "third": null, "third_percent": 0, "fourth": null, "fourth_percent": 0, "packing": 98}, "nominal_atomic_percent": {"N": 36.0, "Si": 64.0}, "method": "One cell of this glass, which learned potentials quenched from the melt and DFT then relaxed. One cell's values scatter about the glass's. Springs hindered gas molecules from forming while it was hot, and where there is Si they also hinder any O from bonding to C or H. The density is an input. So fast a quench leaves far more dangling bonds than a real film has, and the composition may really crystallise or unmix. VASP then calculated the cells in r²SCAN+rVV10 at one k-point, without spin. A cell counts as relaxed if no force is over 0.15 eV/Å. A learned potential proposes how the ions follow a strain or a field, and directions in which it slides are pinned. That can leave one cell's modulus a fifth too high. The moduli are Voigt's averages, an upper bound. Neighbours are counted within 0.4 Å of the sum of their covalent radii but not across four-membered rings, and their means are over the atoms other than hydrogen. The mean bond length averages each kind of bond's median, and leaves out bonds to hydrogen. The formation energy is from the elements' crystals and molecules, whose runs had their own cutoff and k-meshes, with no correction. The electrons' responses are plain r²SCAN's. The spectrum is of independent electrons on a finer mesh, with the empty bands raised by HSE06's shift. The index is at 633 nm, from ε∞ in a finite field, with that spectrum's dispersion. A defect's absorption can pull a cell's index below √ε∞.", "check_against_measurements": {"summary": "Against measurements on deposited films, at their measured densities, this method's mean error, and its root-mean-square error in a change, were: Young's modulus 15% high and 31% (9 cases, and 4 with no value); index 31% high and 76% (10 cases, and 7 with no value); dielectric constant κ 4% low and 23% (13 cases, and 1 with no value). Over amorphous materials of all sorts, they were 1% high and 2% for 50 bond lengths, and 1% high and 13% for 53 coordination numbers. The index did no better than predicting no change. No formation energy or thermal conductivity was compared.", "properties": {"Young's modulus": {"bar": "missed, with an error in a change of 31%, against a bar of 22% and 143% for predicting no change", "least_change_taken_as_resolved": "37%"}, "dielectric constant κ": {"bar": "missed, with an error in a change of 23%, against a bar of 15% and 40% for predicting no change", "least_change_taken_as_resolved": "27%"}, "mean bond length": {"bar": "missed, with an error in a change of 2.7% among films, against a bar of 2% and 22% for predicting no change", "least_change_taken_as_resolved": "4%"}, "mean coordination number": {"bar": "missed, with an error in a change of 13% (15% among films), against a bar of 10% and 69% for predicting no change", "least_change_taken_as_resolved": "17%"}}, "failed": {"refractive index": "an error in a change of 76%, against a bar of 3.5% and 18% for predicting no change"}}, "atoms_in_the_cell": {"N": 36, "Si": 64}, "density_g_per_cm3": 2.63, "youngs_modulus_gpa": 158.428, "mean_coordination": 3.62, "mean_bond_length_angstrom": 1.999, "formation_energy_ev_per_atom": -0.487, "pressure_gpa": -1.046, "bulk_modulus_gpa": 118.352, "shear_modulus_gpa": 62.036, "failures": [], "structure_from_the_learned_potential": {"cubic_cell_side_angstrom": 11.327, "positions_angstrom": {"N": [[9.588, 3.335, 6.773], [6.283, 3.252, 1.629], [9.197, 8.668, 3.372], [4.889, 5.692, 2.415], [1.667, 10.034, 1.061], [4.985, 1.356, 0.085], [8.853, 0.16, 3.383], [0.18, 7.907, 2.026], [6.749, 3.278, 6.403], [11.24, 9.824, 10.188], [7.62, 2.609, 10.54], [6.658, 9.922, 2.94], [6.366, 1.364, 3.555], [9.439, 5.848, 2.511], [9.77, 10.087, 5.775], [8.869, 0.024, 9.877], [2.024, 8.968, 3.87], [7.18, 7.203, 2.406], [6.079, 6.006, 4.968], [2.041, 7.295, 6.168], [6.917, 0.974, 8.166], [2.81, 7.551, 1.123], [2.504, 6.254, 3.652], [4.526, 9.915, 1.045], [11.194, 7.075, 4.525], [7.382, 0.567, 1.053], [4.127, 10.877, 3.752], [9.582, 8.857, 8.326], [11.287, 10.553, 3.292], [3.742, 9.516, 6.164], [3.158, 9.167, 10.108], [8.231, 9.229, 0.68], [4.678, 8.057, 3.253], [8.767, 2.959, 2.958], [6.389, 10.443, 10.221], [5.25, 0.563, 6.083]], "Si": [[0.814, 3.848, 2.315], [4.963, 9.689, 2.736], [1.891, 1.141, 9.763], [1.56, 2.131, 7.445], [0.96, 9.406, 2.529], [8.019, 6.003, 1.325], [2.252, 4.547, 4.001], [3.606, 6.882, 2.501], [10.332, 2.195, 7.886], [4.91, 0.978, 4.418], [2.583, 7.953, 9.033], [3.47, 7.949, 6.842], [1.581, 7.409, 4.529], [6.476, 10.621, 8.483], [9.773, 10.168, 4.014], [5.668, 4.825, 1.141], [1.091, 7.161, 0.72], [8.611, 4.109, 10.859], [8.302, 7.724, 11.092], [0.706, 10.96, 11.213], [1.124, 4.117, 6.012], [4.56, 10.666, 7.147], [8.218, 5.5, 8.913], [5.868, 6.768, 3.377], [10.378, 6.677, 6.069], [5.824, 5.692, 8.425], [1.087, 6.171, 7.129], [3.977, 3.191, 4.885], [8.215, 1.652, 9.156], [6.63, 7.536, 9.46], [10.822, 3.27, 10.431], [9.707, 7.387, 9.286], [10.648, 11.239, 6.854], [10.271, 7.298, 3.08], [9.9, 4.3, 3.195], [7.0, 8.579, 7.351], [7.006, 2.982, 3.185], [7.806, 8.776, 2.344], [1.998, 5.751, 9.246], [1.656, 1.763, 1.847], [0.519, 0.892, 3.679], [5.874, 1.872, 7.084], [5.573, 6.876, 6.441], [3.412, 10.775, 9.333], [6.554, 2.006, 0.463], [9.769, 1.529, 2.81], [3.772, 2.889, 7.297], [3.366, 2.047, 0.107], [10.916, 1.471, 0.709], [1.205, 4.854, 0.113], [10.078, 10.373, 9.026], [6.096, 4.197, 4.993], [3.084, 9.146, 0.506], [8.069, 3.58, 7.516], [2.903, 10.162, 4.796], [7.838, 10.708, 11.165], [0.454, 8.154, 9.996], [3.92, 4.526, 8.9], [3.648, 4.306, 11.204], [10.21, 4.404, 5.558], [1.38, 0.44, 5.816], [9.206, 8.67, 6.642], [4.957, 11.002, 11.018], [7.28, 0.165, 2.753]]}}, "structure_relaxed_by_dft": {"cubic_cell_side_angstrom": 11.327, "positions_angstrom": {"N": [[9.587, 3.282, 6.69], [6.311, 3.25, 1.668], [9.205, 8.673, 3.367], [4.882, 5.695, 2.426], [1.656, 10.047, 1.044], [5.016, 1.323, 0.115], [8.866, 0.159, 3.403], [0.18, 7.911, 2.017], [6.718, 3.294, 6.47], [11.176, 9.811, 10.224], [7.613, 2.607, 10.563], [6.661, 9.918, 2.942], [6.383, 1.358, 3.582], [9.441, 5.848, 2.489], [9.804, 10.088, 5.787], [8.875, 0.053, 9.846], [2.035, 8.966, 3.843], [7.174, 7.192, 2.406], [6.057, 6.007, 4.985], [2.031, 7.32, 6.132], [6.822, 0.999, 8.216], [2.798, 7.553, 1.105], [2.495, 6.257, 3.625], [4.518, 9.904, 1.037], [11.189, 7.055, 4.51], [7.408, 0.56, 1.069], [4.128, 10.883, 3.75], [9.594, 8.844, 8.313], [11.305, 10.555, 3.309], [3.751, 9.512, 6.154], [3.152, 9.169, 10.078], [8.233, 9.22, 0.677], [4.676, 8.065, 3.241], [8.786, 2.961, 3.03], [6.429, 10.429, 10.206], [5.224, 0.563, 6.1]], "Si": [[0.818, 3.849, 2.293], [4.963, 9.695, 2.731], [1.902, 1.143, 9.81], [1.577, 2.091, 7.459], [0.96, 9.412, 2.516], [8.005, 5.977, 1.29], [2.259, 4.553, 3.966], [3.602, 6.893, 2.487], [10.376, 2.2, 7.837], [4.905, 0.978, 4.427], [2.504, 7.969, 9.007], [3.454, 7.95, 6.838], [1.571, 7.414, 4.495], [6.494, 10.596, 8.447], [9.786, 10.167, 4.022], [5.688, 4.826, 1.168], [1.082, 7.153, 0.707], [8.626, 4.108, 10.86], [8.232, 7.72, 11.071], [0.653, 10.966, 11.224], [1.173, 4.13, 6.003], [4.532, 10.663, 7.169], [8.19, 5.458, 8.914], [5.862, 6.778, 3.384], [10.357, 6.674, 6.049], [5.798, 5.782, 8.455], [1.089, 6.188, 7.097], [3.968, 3.185, 4.862], [8.156, 1.634, 9.183], [6.577, 7.676, 9.424], [10.829, 3.249, 10.481], [9.685, 7.367, 9.285], [10.718, 11.183, 6.865], [10.269, 7.298, 3.065], [9.928, 4.311, 3.186], [7.01, 8.622, 7.269], [7.024, 2.979, 3.227], [7.807, 8.765, 2.348], [2.043, 5.739, 9.195], [1.683, 1.758, 1.845], [0.544, 0.897, 3.681], [5.807, 1.877, 7.11], [5.568, 6.906, 6.447], [3.405, 10.798, 9.344], [6.569, 1.998, 0.502], [9.786, 1.532, 2.842], [3.752, 2.942, 7.284], [3.41, 2.036, 0.132], [10.895, 1.454, 0.75], [1.209, 4.834, 0.118], [10.065, 10.357, 9.021], [6.081, 4.204, 5.026], [3.067, 9.147, 0.483], [8.11, 3.597, 7.479], [2.903, 10.155, 4.785], [7.867, 10.711, 11.171], [0.427, 8.164, 10.004], [3.95, 4.516, 8.934], [3.675, 4.291, 11.228], [10.26, 4.397, 5.541], [1.412, 0.426, 5.813], [9.205, 8.658, 6.631], [4.986, 10.968, 11.016], [7.296, 0.159, 2.772]]}}, "run_times": ["melt and quenches on learned NEPs in LAMMPS, and an anneal on PET-MAD-S 1.6, 6 runs (100 atoms): 5,206 to 5,975 s each on 4 vCPUs (AMD EPYC).", "r²SCAN+rVV10 relaxation in VASP, 6 runs (100 atoms): 214 to 528 s each on 16 vCPUs (AMD EPYC, Intel Xeon).", "r²SCAN response to a field in VASP, 4 runs (100 atoms): 847 to 1,585 s each on 16 vCPUs (AMD EPYC, Intel Xeon).", "r²SCAN+rVV10 force constants in VASP, 4 runs (100 atoms): 647 to 889 s each on 16 vCPUs (AMD EPYC, Intel Xeon).", "r²SCAN+rVV10 elastic constants in VASP, 6 runs (100 atoms): 549 to 862 s each on 16 vCPUs (AMD EPYC, Intel Xeon).", "HSE06 levels in VASP, 4 runs (100 atoms): 98 to 390 s each on 16 vCPUs (AMD EPYC, Intel Xeon).", "r²SCAN optical spectrum in VASP, 4 runs (100 atoms): 233 to 512 s each on 16 vCPUs (AMD EPYC)."]}